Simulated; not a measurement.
{"case": "Pb in place of Ge at the interface of GaAs on Ge(001)", "method": "The results below are calculated by density functional theory, and not measured. Each follows the name of its functional. The learned potential PET-MAD relaxed 104 starting structures. From its lowest and displacements of the best, r²SCAN in our DFT code (PAW, 500 eV, Gaussian smearing of 0.1 eV) relaxed 13 to 0.02 eV/Å on a shifted 3×3 k-mesh, and gave the listed sites' values on 7×7. The cell keeps the clean superlattice's size. HSE06, also in our DFT code, ran on the whole cell at r²SCAN's structures. Its value is its difference from r²SCAN on 2×2, added to r²SCAN's. Taking that on 2×2 with another shift instead moves the energies and shifts that are given by up to 0.01 eV. Band edges are the bulk crystal's in the same functional, placed in the cell by the potential at its atoms. For the lower density, only each region's lowest site, and any undistorted rival of a distorted one, were relaxed again by r²SCAN in a wider cell, with spin where they had it and values on 4×4. The meshes leave a change of under about 0.03 eV between the densities unresolved. A site has spin only where a moment is given. Nothing has spin–orbit coupling.", "check_against_measurements": "Eight partition energies, of B, P and As between Si or Ge and SiGe and of Be and Zn at junctions on GaAs and InP, were compared with values worked out from measured concentrations, after scaling to the measured alloy where that differed. r²SCAN had the preferred side right in all eight and missed them by 0.05 eV (root mean square), and HSE06 by 0.07 eV, against 0.12 eV for guessing no preference. Arsenic was tested only against Ge, and the values on Si are means over two ordered alloys, of which that with 25% Ge gave P no preference. No measurement tested the segregation energies to the interface itself, the shifts, the offsets, any interstitial, any other dopant or host, or any other sort of junction.", "numerical_checks": "In 13 cases at such junctions, r²SCAN single points in VASP came within 0.02 eV of our DFT code's for one segregation energy each and any shift, and a finer k-mesh moved those by up to 0.02 eV. A longer search found no lower site for that energy. In eight more, with Li, Na, Cu, Br, Tl, Pb, Sc and Cd, r²SCAN in VASP came within 0.03 eV.", "limits": "This is one ordered interface at 0 K, with one dopant atom in each cell. It has no steps, dislocations, vacancies, clusters or second phases, which can dominate a real sample, and nothing tests whether so much of the dopant would dissolve.", "interface": "Calculated figures here are r²SCAN's, unless another method is named. The cell is a coherent (001) superlattice of 28 Å of Ge and 28 Å of GaAs, in the diamond and zinc-blende structures, at r²SCAN's lattice constant of Ge (a = 5.676 Å). The GaAs is stretched by 0.2% in the plane. Each interface has one plane of Ge and Ga in a chequered pattern, between a plane of Ge and one of As, which keeps it neutral. In r²SCAN the clean cell has a gap of only 0.23 eV on a k-mesh through Γ, so a small shift of the bands can move charge between the layers. The atoms and the period were relaxed in r²SCAN from the ideal lattice's sites. No other arrangement was tried, and there are no dislocations.", "definitions": "The segregation energy is that of the cell with Pb on the lowest site found at the interface, less that with it on the lowest found in one side's interior, both in place of Ge. It is negative where the dopant prefers the interface, which reaches from about 3.5 Å under the boundary to 3.6 Å over it. The boundary is the height at which Ge, below, meets GaAs. The energies in sites count from that lowest site at the interface. Every cell is neutral and has one dopant, so in an interior too the dopants form a sheet. Its carriers can pass to the other side, 1 to 2 nm away, so that reference isn't a bulk crystal's at a set Fermi level. The shift is the rise that the dopant gives to the bands of GaAs against those of Ge, from the electrostatic potential at each side's deep atoms, followed along its slope to the boundary. Only one of the cell's two interfaces is doped. An offset is the edge of GaAs less that of Ge. Pb was also tried as an interstitial, with DFT only where the potential put that near the lowest. Sites that replace different atoms are compared at the chemical potentials that the crystals Ge and GaAs set. It wasn't tried in place of Ga or As, where it may lie lower.", "dopant_density_in_1e14_per_cm2": 1.55, "segregation_energy_eV": {"from the interior of Ge": {"r2SCAN": -0.24, "HSE06": -0.21}}, "band_offset_shift_eV": {"r2SCAN": 0.06, "HSE06": 0.07}, "lowest_site_at_the_interface": {"relaxed_in": "r2SCAN", "place": "the first atomic layer of Ge", "sort": "in place of Ge", "height_over_the_boundary_A": -0.1, "neighbours": "2 Ge at 2.63 Å and 2 As at 2.69 Å", "replaces_atom": 79}, "band_offsets_eV": {"r2SCAN": {"clean": {"valence": -0.75, "conduction": -0.16}, "doped": {"valence": -0.69, "conduction": -0.1}}, "HSE06": {"clean": {"valence": -0.8, "conduction": -0.23}, "doped": {"valence": -0.73, "conduction": -0.16}}}, "at_a_lower_density_in_r2SCAN": {"dopant_density_in_1e14_per_cm2": 0.78, "segregation_energy_eV": {"from the interior of Ge": -0.24}, "band_offset_shift_eV": 0.03, "neighbours_at_the_interface": "2 Ge at 2.64 Å and 2 As at 2.70 Å"}, "sites": [{"relaxed_in": "r2SCAN", "place": "the interior of Ge", "sort": "in place of Ge", "height_over_the_boundary_A": -15.6, "neighbours": "4 Ge at 2.63 Å", "replaces_atom": 33, "counts_as_the_interface": false, "energy_eV": {"r2SCAN": 0.24, "HSE06": 0.21}}, {"relaxed_in": "r2SCAN", "place": "the seventh atomic layer of Ge", "sort": "in place of Ge", "height_over_the_boundary_A": -8.5, "neighbours": "4 Ge at 2.63 Å", "replaces_atom": 53, "counts_as_the_interface": false, "energy_eV": {"r2SCAN": 0.24}}, {"relaxed_in": "r2SCAN", "place": "the third atomic layer of Ge", "sort": "in place of Ge", "height_over_the_boundary_A": -2.8, "neighbours": "4 Ge at 2.63 Å", "replaces_atom": 69, "counts_as_the_interface": true, "energy_eV": {"r2SCAN": 0.21}, "band_offset_shift_eV": {"r2SCAN": 0.01}}, {"relaxed_in": "r2SCAN", "place": "the second atomic layer of Ge", "sort": "in place of Ge", "height_over_the_boundary_A": -1.4, "neighbours": "1 Ga at 2.58 Å and 3 Ge at 2.63 Å", "replaces_atom": 73, "counts_as_the_interface": true, "energy_eV": {"r2SCAN": 0.34}, "band_offset_shift_eV": {"r2SCAN": -0.02}}, {"relaxed_in": "r2SCAN", "place": "the first atomic layer of Ge", "sort": "in place of Ge", "height_over_the_boundary_A": -0.1, "neighbours": "2 Ge at 2.63 Å and 2 As at 2.69 Å", "replaces_atom": 79, "counts_as_the_interface": true, "energy_eV": {"r2SCAN": 0.0, "HSE06": 0.0}, "band_offset_shift_eV": {"r2SCAN": 0.06, "HSE06": 0.07}}], "change_in_an_electrons_potential_energy": {"about": "In r²SCAN, with the dopant on that lowest site: the median over the other atoms in slices of 4 Å, against the deep atoms of Ge.", "height_over_the_boundary_A": [-25, -22, -18, -14, -10, -6, -2, 2, 6, 10, 14, 18, 22, 26, 28], "eV": [0.01, 0.01, 0.0, 0.0, -0.01, -0.02, -0.03, 0.04, 0.03, 0.03, 0.03, 0.02, 0.02, 0.01, 0.01]}, "structures": {"about": "Cartesian positions in Å, both relaxed in r²SCAN. The doped one has the lowest site at the interface, and began from PET-MAD's relaxed structure. Atoms count from 1.", "cell": [[8.0271, 0.0, 0.0], [0.0, 8.0271, 0.0], [0.0, 0.0, 56.6825]], "boundary_z": 27.61, "clean": ["Ge 1.981 0.001 0.694", "Ge 5.995 4.014 0.694", "Ge 6.045 0.001 0.694", "Ge 2.031 4.014 0.694", "Ge 2.006 2.007 2.114", "Ge 6.020 6.021 2.114", "Ge 2.006 6.021 2.114", "Ge 6.020 2.007 2.114", "Ge 4.013 2.020 3.535", "Ge -0.001 6.034 3.535", "Ge 4.013 6.009 3.535", "Ge -0.001 1.995 3.535", "Ge -0.001 0.001 4.963", "Ge 4.013 4.015 4.963", "Ge 4.013 0.001 4.942", "Ge -0.001 4.015 4.942", "Ge 2.011 0.001 6.373", "Ge 6.024 4.015 6.373", "Ge 6.015 0.001 6.373", "Ge 2.001 4.015 6.373", "Ge 2.006 2.008 7.792", "Ge 6.020 6.022 7.792", "Ge 2.006 6.022 7.792", "Ge 6.020 2.008 7.792", "Ge 4.013 2.010 9.212", "Ge -0.001 6.024 9.212", "Ge 4.013 6.020 9.212", "Ge -0.001 2.007 9.212", "Ge -0.001 0.002 10.633", "Ge 4.013 4.015 10.633", "Ge 4.013 0.002 10.630", "Ge -0.001 4.015 10.630", "Ge 2.006 0.002 12.051", "Ge 6.020 4.015 12.051", "Ge 6.019 0.002 12.051", "Ge 2.005 4.015 12.052", "Ge 2.006 2.009 13.471", "Ge 6.019 6.022 13.471", "Ge 2.006 6.022 13.471", "Ge 6.019 2.009 13.471", "Ge 4.013 2.008 14.891", "Ge -0.001 6.021 14.891", "Ge 4.013 6.023 14.891", "Ge -0.001 2.009 14.891", "Ge -0.001 0.002 16.309", "Ge 4.013 4.015 16.309", "Ge 4.013 0.002 16.312", "Ge -0.001 4.015 16.312", "Ge 2.004 0.002 17.730", "Ge 6.017 4.015 17.730", "Ge 6.021 0.002 17.730", "Ge 2.008 4.015 17.730", "Ge 2.006 2.008 19.150", "Ge 6.019 6.022 19.150", "Ge 2.006 6.022 19.150", "Ge 6.019 2.008 19.150", "Ge 4.013 2.003 20.569", "Ge -0.001 6.017 20.569", "Ge 4.013 6.026 20.569", "Ge -0.001 2.013 20.569", "Ge -0.001 0.001 21.979", "Ge 4.013 4.015 21.979", "Ge 4.012 0.001 22.000", "Ge -0.001 4.015 22.000", "Ge 1.993 0.001 23.407", "Ge 6.007 4.014 23.407", "Ge 6.032 0.001 23.407", "Ge 2.018 4.014 23.407", "Ge 2.006 2.007 24.828", "Ge 6.019 6.021 24.828", "Ge 2.006 6.021 24.828", "Ge 6.019 2.007 24.828", "Ge 4.012 2.032 26.247", "Ge -0.001 6.046 26.247", "Ge 4.012 5.996 26.247", "Ge -0.001 1.982 26.247", "Ga -0.001 0.000 27.627", "Ga 4.013 4.014 27.627", "Ge 4.013 0.000 27.606", "Ge -0.001 4.014 27.606", "As 2.015 0.000 29.082", "As 6.029 4.013 29.082", "As 6.010 0.000 29.082", "As 1.997 4.013 29.082", "Ga 2.006 2.007 30.497", "Ga 6.020 6.020 30.497", "Ga 2.006 6.020 30.497", "Ga 6.019 2.006 30.497", "As 4.013 2.020 31.912", "As -0.001 6.034 31.912", "As 4.013 6.005 31.911", "As -0.001 1.992 31.912", "Ga -0.001 -0.001 33.339", "Ga 4.013 4.013 33.339", "Ga 4.013 -0.001 33.315", "Ga -0.001 4.013 33.315", "As 2.012 -0.001 34.741", "As 6.025 4.013 34.741", "As 6.014 -0.001 34.741", "As 2.001 4.013 34.741", "Ga 2.006 2.006 36.155", "Ga 6.020 6.019 36.155", "Ga 2.006 6.019 36.155", "Ga 6.020 2.006 36.155", "As 4.013 2.007 37.570", "As -0.001 6.021 37.570", "As 4.013 6.017 37.570", "As -0.001 2.004 37.570", "Ga 0.000 -0.001 38.985", "Ga 4.013 4.012 38.985", "Ga 4.013 -0.001 38.982", "Ga 0.000 4.012 38.982", "As 2.007 -0.001 40.398", "As 6.020 4.012 40.398", "As 6.019 -0.001 40.398", "As 2.006 4.012 40.398", "Ga 2.007 2.005 41.812", "Ga 6.020 6.019 41.812", "Ga 2.007 6.019 41.812", "Ga 6.020 2.005 41.812", "As 4.013 2.005 43.226", "As 0.000 6.018 43.226", "As 4.013 6.019 43.226", "As 0.000 2.006 43.226", "Ga 0.000 -0.001 44.639", "Ga 4.013 4.012 44.639", "Ga 4.013 -0.002 44.641", "Ga 0.000 4.012 44.641", "As 2.005 -0.001 46.054", "As 6.019 4.012 46.054", "As 6.022 -0.001 46.054", "As 2.008 4.012 46.054", "Ga 2.007 2.005 47.468", "Ga 6.020 6.019 47.468", "Ga 2.007 6.019 47.468", "Ga 6.020 2.005 47.468", "As 4.013 2.000 48.882", "As 0.000 6.014 48.882", "As 4.013 6.025 48.882", "As 0.000 2.011 48.882", "Ga 0.000 -0.001 50.284", "Ga 4.013 4.013 50.284", "Ga 4.013 -0.001 50.309", "Ga 0.000 4.013 50.309", "As 1.992 -0.001 51.712", "As 6.006 4.013 51.712", "As 6.034 -0.001 51.712", "As 2.021 4.013 51.712", "Ga 2.006 2.006 53.127", "Ga 6.020 6.020 53.127", "Ga 2.006 6.020 53.127", "Ga 6.020 2.006 53.127", "As 4.013 1.998 54.542", "As 0.000 6.011 54.542", "As 4.013 6.029 54.542", "As 0.000 2.016 54.542", "Ga 0.000 0.000 55.997", "Ga 4.013 4.014 55.997", "Ge 4.013 0.000 56.018", "Ge 0.000 4.014 56.018"], "doped": ["Ge 1.968 -0.036 0.613", "Ge 5.982 3.977 0.613", "Ge 6.032 -0.036 0.613", "Ge 2.018 3.977 0.613", "Ge 1.993 1.970 2.029", "Ge 6.007 5.984 2.029", "Ge 1.993 5.984 2.029", "Ge 6.007 1.970 2.029", "Ge 4.000 1.982 3.445", "Ge -0.014 5.996 3.446", "Ge 4.000 5.971 3.445", "Ge -0.014 1.957 3.446", "Ge -0.014 -0.037 4.871", "Ge 4.000 3.976 4.871", "Ge 4.000 -0.037 4.849", "Ge -0.014 3.976 4.850", "Ge 1.998 -0.038 6.276", "Ge 6.011 3.976 6.277", "Ge 6.001 -0.038 6.276", "Ge 1.989 3.976 6.277", "Ge 1.993 1.968 7.692", "Ge 6.006 5.983 7.692", "Ge 1.993 5.983 7.692", "Ge 6.006 1.968 7.692", "Ge 4.000 1.970 9.109", "Ge -0.014 5.984 9.107", "Ge 4.000 5.980 9.109", "Ge -0.014 1.965 9.107", "Ge -0.014 -0.039 10.526", "Ge 4.000 3.975 10.526", "Ge 4.000 -0.039 10.525", "Ge -0.014 3.975 10.520", "Ge 1.993 -0.039 11.942", "Ge 6.009 3.974 11.938", "Ge 6.007 -0.039 11.942", "Ge 1.991 3.974 11.938", "Ge 1.991 1.969 13.356", "Ge 6.008 5.979 13.356", "Ge 1.991 5.979 13.356", "Ge 6.008 1.969 13.356", "Ge 4.000 1.970 14.768", "Ge -0.014 5.979 14.776", "Ge 4.000 5.977 14.769", "Ge -0.014 1.968 14.776", "Ge -0.014 -0.040 16.190", "Ge 4.000 3.973 16.190", "Ge 3.999 -0.040 16.176", "Ge -0.014 3.973 16.197", "Ge 2.000 -0.041 17.597", "Ge 6.003 3.973 17.612", "Ge 5.999 -0.040 17.596", "Ge 1.997 3.973 17.612", "Ge 2.000 1.958 19.021", "Ge 5.999 5.988 19.020", "Ge 2.000 5.988 19.021", "Ge 5.999 1.958 19.021", "Ge 3.999 1.960 20.451", "Ge -0.014 5.995 20.421", "Ge 4.000 5.985 20.451", "Ge -0.014 1.951 20.422", "Ge -0.014 -0.041 21.864", "Ge 4.000 3.973 21.861", "Ge 4.000 -0.041 21.886", "Ge -0.015 3.973 21.801", "Ge 1.981 -0.040 23.299", "Ge 6.037 3.973 23.238", "Ge 6.018 -0.040 23.299", "Ge 1.961 3.974 23.236", "Ge 1.959 1.997 24.687", "Ge 6.041 5.951 24.688", "Ge 1.959 5.950 24.688", "Ge 6.041 1.996 24.689", "Ge 3.999 2.156 26.026", "Ge -0.013 6.011 26.171", "Ge 4.000 5.788 26.025", "Ge -0.013 1.936 26.170", "Ga -0.013 -0.040 27.587", "Ga 4.000 3.973 27.590", "Pb 3.998 -0.041 27.471", "Ge -0.014 3.973 27.530", "As 1.886 -0.039 29.137", "As 6.025 3.975 29.029", "As 6.113 -0.039 29.135", "As 1.975 3.975 29.030", "Ga 1.965 1.986 30.490", "Ga 6.037 5.965 30.488", "Ga 1.965 5.963 30.490", "Ga 6.036 1.987 30.489", "As 4.001 1.987 31.870", "As -0.013 5.962 31.932", "As 4.001 5.964 31.869", "As -0.013 1.990 31.932", "Ga -0.013 -0.038 33.314", "Ga 4.001 3.976 33.307", "Ga 4.001 -0.038 33.274", "Ga -0.014 3.976 33.355", "As 2.004 -0.037 34.710", "As 5.995 3.977 34.736", "As 5.997 -0.037 34.710", "As 2.006 3.976 34.735", "Ga 2.001 1.964 36.133", "Ga 6.000 5.990 36.133", "Ga 2.001 5.989 36.133", "Ga 6.000 1.964 36.133", "As 4.001 1.966 37.551", "As -0.013 5.988 37.536", "As 4.001 5.989 37.551", "As -0.013 1.967 37.536", "Ga -0.013 -0.036 38.952", "Ga 4.001 3.978 38.954", "Ga 4.001 -0.036 38.963", "Ga -0.013 3.977 38.944", "As 1.991 -0.035 40.367", "As 6.010 3.978 40.361", "As 6.010 -0.035 40.366", "As 1.992 3.978 40.361", "Ga 1.992 1.973 41.773", "Ga 6.009 5.984 41.773", "Ga 1.992 5.984 41.773", "Ga 6.009 1.973 41.773", "As 4.000 1.972 43.182", "As -0.013 5.984 43.185", "As 4.000 5.985 43.182", "As -0.013 1.974 43.185", "Ga -0.013 -0.035 44.592", "Ga 4.000 3.979 44.592", "Ga 4.000 -0.035 44.593", "Ga -0.013 3.979 44.597", "As 1.992 -0.035 46.003", "As 6.005 3.979 46.005", "As 6.008 -0.035 46.003", "As 1.996 3.979 46.005", "Ga 1.994 1.972 47.414", "Ga 6.006 5.986 47.414", "Ga 1.994 5.986 47.414", "Ga 6.006 1.972 47.414", "As 4.000 1.966 48.825", "As -0.014 5.980 48.824", "As 4.000 5.991 48.825", "As -0.014 1.977 48.824", "Ga -0.014 -0.035 50.222", "Ga 4.000 3.979 50.222", "Ga 4.000 -0.035 50.248", "Ga -0.014 3.979 50.247", "As 1.979 -0.035 51.647", "As 5.992 3.978 51.646", "As 6.021 -0.035 51.647", "As 2.007 3.978 51.646", "Ga 1.993 1.972 53.057", "Ga 6.006 5.985 53.057", "Ga 1.993 5.985 53.057", "Ga 6.007 1.972 53.057", "As 4.000 1.962 54.468", "As -0.014 5.975 54.468", "As 4.000 5.994 54.468", "As -0.014 1.981 54.468", "Ga -0.014 -0.036 55.919", "Ga 4.000 3.978 55.919", "Ge 4.000 -0.036 55.940", "Ge -0.014 3.978 55.940"]}, "run_times": ["r²SCAN relaxation in our DFT code, 14 runs (160 atoms): 316 to 1,043 s each on 16 vCPUs (AMD EPYC).", "search of the dopant's sites with the learned potential PET-MAD (160 atoms): 233 s on 16 vCPUs (AMD EPYC).", "r²SCAN single point in our DFT code, 6 runs (160 atoms): 492 to 622 s each on 32 vCPUs (AMD EPYC).", "HSE06 single point in our DFT code, 6 runs (160 atoms): 139 to 213 s each on 32 vCPUs (AMD EPYC).", "r²SCAN single point in our DFT code, 6 runs (160 atoms): 95 to 191 s each on 16 vCPUs (AMD EPYC).", "r²SCAN relaxation in our DFT code, 3 runs (320 atoms): 435 to 558 s each on 32 vCPUs (AMD EPYC).", "r²SCAN single point in our DFT code, 3 runs (320 atoms): 751 to 1,060 s each on 60 vCPUs (Intel Xeon).", "r²SCAN band edges of a bulk crystal in our DFT code, 4 runs (2 atoms): 4 to 8 s each on 16 vCPUs (AMD EPYC).", "HSE06 band edges of a bulk crystal in our DFT code, 2 runs (2 atoms): 6 to 7 s each on 16 vCPUs (AMD EPYC)."]}